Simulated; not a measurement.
{"formula": "PdCu2Au6", "space_group": "C2/m", "property": "Mössbauer parameters", "of": {"nucleus": "197Au"}, "method": {"name": "r²SCAN", "program": "dft", "known_error": "Those of linear gold(I) were 11 to 38% too small, and those of square-planar gold(III) up to 1.9 mm/s off, most of all where the measured one is near zero."}, "notes": ["Spin–orbit coupling is left out, which can move the gradients at and beside Au. In our tests it moved some heavy elements' by next to nothing, and Bi's in Bi₂Se₃ by over half."], "structure": {"cell": {"a": 9.054, "b": 4.028, "c": 8.455, "beta": 111.68}, "sites": [["Pd", "2a", 0, 0, 0], ["Cu", "4i", 0.3419, 0, 0.4436], ["Au", "4i", 0.0209, 0, 0.3474], ["Au", "4i", 0.3183, 0, 0.7602], ["Au", "4i", 0.3386, 0, 0.1163]], "relaxed_in": "r²SCAN", "starting_structure": "a calculated one from the Alexandria database"}, "values": {"sites": {"Au1": {"isomer_shift_mm_per_s": null, "quadrupole_splitting_mm_per_s": -0.71, "Vzz_1e21_V_per_m2": -6.66, "asymmetry": 0.24, "Vzz_axis": "towards a neighbouring Au"}, "Au2": {"isomer_shift_mm_per_s": null, "quadrupole_splitting_mm_per_s": 0.42, "Vzz_1e21_V_per_m2": 3.83, "asymmetry": 0.36, "Vzz_axis": "at 53° to its shortest bond (to Cu)"}, "Au3": {"isomer_shift_mm_per_s": null, "quadrupole_splitting_mm_per_s": 0.34, "Vzz_1e21_V_per_m2": 3.06, "asymmetry": 0.54, "Vzz_axis": "towards a neighbouring Au"}}}, "ground_state": {"method": "r²SCAN", "program": "dft", "energy_above_hull_meV_per_atom": 7, "magnetic_order": "none"}, "notes_on_the_results": {"notes": ["The parameters are for atoms at rest. Velocities are for the γ ray of 77.3 keV. The splitting has the sign of eQVzz, for the ground level's tabulated quadrupole moment Q of +547 mb (Stone, IAEA, INDC(NDS)-0833, 2021). A site's number counts its element's sites in the structure's order.", "At Au1 the isomer shift comes out as +0.69 mm/s.", "At Au2 the isomer shift comes out as +0.25 mm/s.", "At Au3 the isomer shift comes out as −0.06 mm/s.", "By Löwdin's projections in the DFT code, Au1's d orbitals hold 9.76 electrons, and dxy + dx²−y² − (dxz + dyz)/2 − dz² is 0.00, with z along the axis of Vzz; Au2's d orbitals hold 9.77 electrons, and dxy + dx²−y² − (dxz + dyz)/2 − dz² is −0.01, with z along the axis of Vzz; Au3's d orbitals hold 9.76 electrons, and dxy + dx²−y² − (dxz + dyz)/2 − dz² is 0.00, with z along the axis of Vzz. These counts move charge from anions to cations, so they compare only between sites with like neighbours, and to about 0.03 electron. A positive imbalance makes Vzz more positive, but uneven p orbitals, which aren't counted, often outweigh it.", "The isomer shift is against a source in Pt, from the density at the nucleus by a straight line that is fitted to the measured shifts of 12 sites. It misses those by nearly a fifth of their range, so the shift isn't given as a value."]}, "run_times": {"this_property": ["r²SCAN single point with electric field gradients (9 atoms, 2,880 k-points): 44 s on 16 vCPUs (Intel Xeon).", "r²SCAN single point with electric field gradients on a coarser k-mesh as a check (9 atoms, 1,512 k-points): 41 s on 16 vCPUs (Intel Xeon).", "r²SCAN single point (9 atoms, 675 k-points): 11 s on 16 vCPUs (AMD EPYC).", "Together these used 26 vCPU-minutes."]}}